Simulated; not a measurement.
{"formula": "Cs2HfF6", "space_group": "P-3m1", "property": "the optical frequencies, with the atoms that move in each", "method": {"name": "lattice dynamics at Γ, starting from the crystal as relaxed in r²SCAN+D4", "program": "our DFT code", "run_in": "r²SCAN+D4", "as_run": ["Our DFT code calculated the vibrations at Γ from displacements in r²SCAN+D4, for the relaxed crystal."], "in_general": "The harmonic frequencies at the zone centre of the primitive cell are calculated in the ground state's own method and magnetic order, for a metal or an insulator. They leave out the longitudinal shift, anharmonicity and the rest of the zone, so they can't show that a crystal is stable. Against 15 or more crystals' measurements, r²SCAN's and HSE06's highest frequency was typically 2 or 3% off, more if soft. Our DFT code gives the force constants, or VASP the forces on displaced atoms, from which our own scripts take them. The scripts impose the crystal's symmetry and the acoustic sum rule, and find the modes."}, "notes": ["Our DFT code calculated the vibrations at Γ from displacements in r²SCAN+D4, for the relaxed crystal."], "structure": {"cell": {"a": 6.363, "c": 4.962}, "sites": [["Cs", "2d", "1/3", "2/3", 0.3026], ["Hf", "1a", 0, 0, 0], ["F", "6i", 0.1517, 0.8483, 0.777]], "relaxed_in": "r²SCAN+D4", "starting_structure": "a measured one from the Crystallography Open Database"}, "values": {"lowest_optical_vibration_at_Γ_in_cm⁻¹": 58, "highest_vibration_at_Γ_without_the_longitudinal_shift_in_cm⁻¹": 582}, "notes_on_the_results": {"notes": ["Optical vibrations at Γ in cm⁻¹, each with the element that has the largest share of its kinetic energy: 58 (100% Cs), 68 (52% Cs), 69 (×2, 69% Cs), 75 (100% F), 80 (×2, 69% F), 81 (×2, 52% Cs), 138 (×2, 100% F), 156 (100% F), 161 (76% F), 199 (×2, 73% F), 234 (×2, 100% F), 245 (100% F), 465 (86% F), 471 (×2, 84% F), 479 (×2, 100% F), 582 (100% F). In a polar crystal these are the transverse frequencies.", "Each element's frequency in cm⁻¹, if one of its atoms moved in every primitive cell, all in step, with the other atoms held, as a root mean square over sites and directions: Cs 63, Hf 211 and F 306. The root mean square of all the frequencies at Γ, with the three acoustic ones as zero, is 261 cm⁻¹."]}, "run_times": {"this_calculation": ["Our DFT code, r²SCAN+D4 finite-difference Γ-point phonons with their ground state (9 atoms, 60 k-points): 45 s on 16 vCPUs (Intel Xeon)."]}}